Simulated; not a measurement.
{"formula": "C12H14Br2N2O4Zn", "space_group": "P-1", "property": "effective masses", "method": {"name": "r²SCAN+rVV10 without spin–orbit coupling or phonons, as the bare bands' conductivity masses, averaged over each edge's carriers at 300 K", "program": "The DFT code and BoltzTraP2 26.3.1"}, "notes": ["A carrier's mass is the harmonic mean over directions.", "The distance to the next band is the least at one k-point, among the states within 0.1 eV of the edge.", "A density-of-states mass gives the effective density of states at 300 K, and can lie under the conductivity mass where a band isn't parabolic.", "Values are capped at 50 mₑ. A heavier mass is only rough, and the interpolation's noise can make it far too light.", "Coordinates of k are in the reciprocal axes of the conventional cell.", "The remaining notes are on the crystal's structure and ground state.", "In a crystal of molecules, the gap in r²SCAN+rVV10 was typically 35 to 45% narrower than by G₀W₀ in our tests."], "caution": "The crystal's structure or ground state is in some doubt; see the notes after the results.", "structure": {"cell": {"a": 7.123, "b": 8.049, "c": 14.244, "alpha": 72.4, "beta": 73.86, "gamma": 81.56}, "sites": [["N", "2i", 0.1173, 0.289, 0.3803], ["N", "2i", 0.2116, 0.6048, 0.0803], ["H", "2i", 0.0366, 0.053, 0.0786], ["H", "2i", 0.1447, 0.3126, 0.5161], ["H", "2i", 0.1186, 0.2351, 0.9708], ["H", "2i", 0.1019, 0.2536, 0.2448], ["H", "2i", 0.1774, 0.6059, 0.9405], ["H", "2i", 0.1957, 0.6598, 0.3983], ["H", "2i", 0.286, 0.0041, 0.5689], ["H", "2i", 0.2334, -0.0538, 0.2855], ["H", "2i", 0.2349, 0.0225, 0.9747], ["H", "2i", 0.2622, 0.6047, 0.2161], ["H", "2i", 0.3949, 0.5404, 0.4475], ["H", "2i", 0.4778, 0.7657, 0.8442], ["H", "2i", 0.4332, 0.2378, 0.867], ["H", "2i", 0.4442, 0.7079, 0.3317], ["Zn", "2i", 0.122, 0.4587, 0.7397], ["C", "2i", 0.17, 0.2237, 0.4694], ["C", "2i", 0.1435, 0.1906, 0.3155], ["C", "2i", 0.1622, 0.1115, 0.0205], ["C", "2i", 0.2476, 0.0553, 0.4966], ["C", "2i", 0.2192, 0.02, 0.3394], ["C", "2i", 0.2694, 0.6467, 0.9774], ["C", "2i", 0.2708, -0.0515, 0.432], ["C", "2i", 0.3169, 0.6471, 0.1342], ["C", "2i", 0.3421, 0.6674, 0.4061], ["C", "2i", 0.4354, 0.7336, 0.9263], ["C", "2i", 0.4516, 0.2223, 0.0197], ["C", "2i", 0.486, 0.7335, 0.0863], ["O", "2i", 0.0506, 0.517, 0.126], ["O", "2i", 0.0444, 0.4551, 0.3579], ["O", "2i", 0.3387, 0.7839, 0.4651], ["O", "2i", 0.2896, 0.1409, 0.0751], ["Br", "2i", 0.1802, 0.1599, 0.7458], ["Br", "2i", 0.3628, 0.6481, 0.7129]], "relaxed_in": "r²SCAN+rVV10", "starting_structure": "a measured one from the Crystallography Open Database"}, "values": {"electron_mass_mₑ": 28, "electron_masses_by_direction_mₑ": {"at 5° from [1−10]": 13, "at 12° from [110]": 34, "normal to the ab plane": "over 50"}, "electron_density_of_states_mass_mₑ": 10, "effective_density_of_conduction_states_at_300_K_per_cm3": 8.5e+20, "conduction_bottom_at": "Γ", "distance_to_the_next_conduction_band_eV": 0.07, "hole_mass_mₑ": 11, "hole_masses_by_direction_mₑ": {"along b": 3.9, "normal to the bc plane": "over 50", "at 14° from the normal to the ab plane": "over 50"}, "hole_density_of_states_mass_mₑ": 14, "effective_density_of_valence_states_at_300_K_per_cm3": 1.4e+21, "valence_top_at": "zone-boundary point k = (0, 0, 0.5)", "distance_to_the_next_valence_band_eV": 0.0}, "ground_state": {"method": "r²SCAN+rVV10", "program": "dft", "energy_above_hull_meV_per_atom": 327, "magnetic_order": "none"}, "notes_on_the_results": {"notes": ["Electrons, whose edge lies at Γ: 13.2 mₑ at 5° from [1−10], 34.3 at 12° from [110] and 790 normal to the ab plane, with a harmonic mean of 28.2. Their density-of-states mass, with all bands and valleys, is 10.5 mₑ. At the edge's own wavevector, the next band lies 0.28 eV higher. Among the states within 0.1 eV of the edge, that vertical distance falls to about 0.07 eV.", "The valence band comes within 0.02 eV of its top at Γ too.", "Holes, whose edge lies at the zone-boundary point k = (0, 0, 0.5): 3.87 mₑ along b, 120 normal to the bc plane and 280 at 14° from the normal to the ab plane, with a harmonic mean of 11.1. Their band comes within 0.02 eV of that edge at Γ, where the gap counts as direct. Their density-of-states mass, with all bands and valleys, is 14.4 mₑ. At the edge's own wavevector, the next band lies 0.02 eV lower. Among the states within 0.1 eV of the edge, that vertical distance falls to zero.", "The remaining notes are on the crystal's structure and ground state.", "The crystal's relaxation moved far from the starting structure.", "Its volume ends 9% smaller than in the measured structure from which it began. The calculation leaves out thermal and zero-point expansion."], "on_the_method": {"known_error": "We have no test on crystals of molecules or on bands as narrow as its electrons' and holes', whose masses depend strongly on the functional, and whose real carriers often hop as small polarons."}}, "run_times": {"this_property": ["r²SCAN+rVV10 single point with band energies, 6 runs (70 atoms, 18 k-points): from 15 s (bands at 7 k-points) to 2.5 min (bands at 320 k-points) on 16 vCPUs (Intel Xeon), summing to 7.4 min.", "BoltzTraP2, band interpolation and Boltzmann transport (70 atoms, 9 bands, 310 irreducible k-points): 5 s on 4 vCPUs (Intel Xeon).", "Together these used 2.0 vCPU-hours."]}}